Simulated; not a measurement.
{"formula": "YInS3", "space_group": "R-3", "property": "spin–orbit splittings at the band edges", "method": {"name": "r²SCAN with spin–orbit coupling", "program": "dft", "known_error": "In our tests on 11 semiconductors with no atom heavier than tellurium, r²SCAN's split-off energies were typically 5% under the measured ones (in Carrier and Wei, arXiv:cond-mat/0403409), while its gaps are usually too narrow, and its spin splittings have had only one test against measurement (Sakano et al., arXiv:1205.3005)."}, "notes": ["The bands, and so the gap, were made self-consistent with spin–orbit coupling, with no atom moved.", "The crystal has an inversion, which with time reversal keeps every level twofold, so no band's spins are split.", "Coordinates of k are in the reciprocal axes of the conventional cell.", "The remaining notes are on the crystal's structure and ground state.", "The gap in r²SCAN is typically 20 to 30% too narrow, by our tests."], "structure": {"cell": {"a": 6.754, "c": 18.074}, "sites": [["Y", "6c", 0, 0, 0.1485], ["In", "6c", 0, 0, 0.35], ["S", "18f", 0.0102, 0.3089, 0.2522]], "relaxed_in": "r²SCAN", "starting_structure": "a calculated one from the Alexandria database"}, "values": {"r²SCAN_gap_without_the_coupling_eV": 2.25, "r²SCAN_gap_with_the_coupling_eV": 2.25, "valence_top_at": "near k = (0.22, −0.03, 0.04)", "conduction_bottom_at": "near k = (0.68, −0.34, 0.08)", "valence_spin_splitting_meV": 0, "valence_spin_splitting_coefficient_α_eV_Å": 0, "conduction_spin_splitting_meV": 0, "conduction_spin_splitting_coefficient_α_eV_Å": 0}, "ground_state": {"method": "r²SCAN", "program": "dft", "energy_above_hull_meV_per_atom": 47, "magnetic_order": "none"}, "notes_on_the_results": {"notes": ["Without the coupling, neither edge is a threefold level that lies clear of the other bands, so no split-off energy is given."]}, "run_times": {"this_property": ["r²SCAN+SOC single point with band energies (10 atoms, 50 k-points, with a search for the band edges over many further k-points): 8 s on 16 vCPUs (AMD EPYC)."]}}